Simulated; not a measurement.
{"series": "Exchange of hydroxide, oxide or water for Cl⁻, and a proton, to give M(IV) with 2 × chloride, at a net charge of 0", "what_changes": "the element M", "about": "These values are gathered from the members' own records, and the series may have further members that aren't given here. A pair of members is compared in the methods that have both. The methods disagree on it if two put it in opposite orders, each by more than any stated margin, and it's otherwise too close to tell if one is within that margin. Signs are counted likewise. A percentage is null where the mean size is within the margin. Agreement between methods doesn't show that they're right.", "quantities": [{"quantity": "log₁₀ K of exchange, with 12 outer waters", "methods_and_checks": ["Single points in def2-TZVPD and SMD water, with any CCSD(T) in a local approximation (DLPNO) and near its basis limit, on B3LYP-D4's structures and vibrations of the lowest forms that a learned potential proposed, at 25 °C. Any CCSD(T) has ωB97M-V's outer waters. All methods share their arrangements, which scatter by about 6 kJ/mol a solute, so small differences between members may be chance. We found too few measured constants of this sort to check it. As a rough guide, this is the check of our binding constants. Against 553 binding constants that were measured, or follow from measured constants, ωB97M-V's values with 12 outer waters were 2.5 powers of ten off on average (50% of their mean size), with a mean error of +1.8.", {"for": ["Ti"], "about": "The local approximation can err more for a metal's oxo ions than for other species. On seven such reactions it was within 0.04 eV of canonical CCSD(T) for four, and off by 1.0, 2.2 and 2.3 powers of ten for the rest, the last being for HMnO₄'s pKa with no outer waters, which it puts at −2.0 against the canonical −4.3 (about 50% off)."}], "members": [{"member": "Ti", "note": "[TiCl(OH)₃(H₂O)₂] + Cl⁻ + H⁺ ⇌ [TiOCl₂(H₂O)₃] + H₂O. Its record lists a doubt.", "ωB97M-V": 2.5, "PBE0-D3(BJ)": 1.0, "r²SCAN-D4": -0.4}, {"member": "Ge", "note": "[GeCl(OH)₃] + Cl⁻ + H⁺ ⇌ [GeCl₂(OH)₂(H₂O)].", "ωB97M-V": -3.2, "PBE0-D3(BJ)": -5.3, "r²SCAN-D4": -4.5, "CCSD(T)": -3.8}, {"member": "Zr", "note": "[ZrCl(OH)₃(H₂O)₂] + Cl⁻ + H⁺ ⇌ [ZrCl₂(OH)₂(H₂O)₂] + H₂O.", "ωB97M-V": 0.5, "PBE0-D3(BJ)": -0.2, "r²SCAN-D4": -0.6, "CCSD(T)": 2.7}, {"member": "Mo", "note": "[MoCl(OH)₃(H₂O)₂] + Cl⁻ + H⁺ ⇌ [MoOCl₂(H₂O)₃] + H₂O.", "ωB97M-V": 4.1, "PBE0-D3(BJ)": 0.4, "r²SCAN-D4": -3.1}, {"member": "Sn", "note": "[SnCl(OH)₃(H₂O)₂] + Cl⁻ + H⁺ ⇌ [SnCl₂(OH)₂(H₂O)₂] + H₂O.", "ωB97M-V": 0.6, "PBE0-D3(BJ)": -0.9, "r²SCAN-D4": -2.2, "CCSD(T)": 1.8}, {"member": "Te", "note": "[TeCl(OH)₃(H₂O)₂] + Cl⁻ + H⁺ ⇌ [TeCl₂(OH)₂(H₂O)] + 2 H₂O.", "ωB97M-V": -3.4, "PBE0-D3(BJ)": -3.3, "r²SCAN-D4": -3.6, "CCSD(T)": -1.2}, {"member": "Hf", "note": "[HfCl(OH)₃(H₂O)₂] + Cl⁻ + H⁺ ⇌ [HfCl₂(OH)₂(H₂O)₂] + H₂O.", "ωB97M-V": -0.4, "PBE0-D3(BJ)": -1.1, "r²SCAN-D4": -2.4, "CCSD(T)": 0.9}, {"member": "Pt", "note": "[PtCl(OH)₃(H₂O)₂] + Cl⁻ + H⁺ ⇌ [PtCl₂(OH)₂(H₂O)₂] + H₂O.", "ωB97M-V": 2.6, "PBE0-D3(BJ)": 1.6, "r²SCAN-D4": 0.6, "CCSD(T)": 4.6}]}, {"quantity": "log₁₀ K of exchange, with no outer waters", "methods_and_checks": ["Single points in def2-TZVPD and SMD water, with any CCSD(T) in a local approximation (DLPNO) and near its basis limit, on B3LYP-D4's structures and vibrations of the lowest forms that a learned potential proposed, at 25 °C. Each species' form was chosen by ωB97M-V, allowing for outer waters, and so needn't be its lowest without them, or in another method. We found too few measured constants of this sort to check it. As a rough guide, this is the check of our binding constants. Against 553 binding constants that were measured, or follow from measured constants, ωB97M-V's values with no outer waters were 9.3 powers of ten off on average (185% of their mean size), with a mean error of +9.3.", {"for": ["Ti"], "about": "The local approximation can err more for a metal's oxo ions than for other species. On seven such reactions it was within 0.04 eV of canonical CCSD(T) for four, and off by 1.0, 2.2 and 2.3 powers of ten for the rest, the last being for HMnO₄'s pKa with no outer waters, which it puts at −2.0 against the canonical −4.3 (about 50% off)."}], "members": [{"member": "Ti", "note": "[TiCl(OH)₃(H₂O)₂] + Cl⁻ + H⁺ ⇌ [TiOCl₂(H₂O)₃] + H₂O. Its record lists a doubt.", "ωB97M-V": 4.6, "PBE0-D3(BJ)": 7.3, "r²SCAN-D4": 5.2, "LC-ωPBE-D3(BJ)": 8.8}, {"member": "Ge", "note": "[GeCl(OH)₃] + Cl⁻ + H⁺ ⇌ [GeCl₂(OH)₂(H₂O)].", "ωB97M-V": -1.3, "PBE0-D3(BJ)": 1.6, "r²SCAN-D4": 1.5, "LC-ωPBE-D3(BJ)": 0.8, "CCSD(T)": -0.2}, {"member": "Zr", "note": "[ZrCl(OH)₃(H₂O)₂] + Cl⁻ + H⁺ ⇌ [ZrCl₂(OH)₂(H₂O)₂] + H₂O.", "ωB97M-V": 6.2, "PBE0-D3(BJ)": 9.5, "r²SCAN-D4": 8.3, "LC-ωPBE-D3(BJ)": 9.6, "CCSD(T)": 10.0}, {"member": "Mo", "note": "[MoCl(OH)₃(H₂O)₂] + Cl⁻ + H⁺ ⇌ [MoOCl₂(H₂O)₃] + H₂O.", "ωB97M-V": 7.5, "PBE0-D3(BJ)": 7.1, "r²SCAN-D4": 3.1, "LC-ωPBE-D3(BJ)": 7.5}, {"member": "Sn", "note": "[SnCl(OH)₃(H₂O)₂] + Cl⁻ + H⁺ ⇌ [SnCl₂(OH)₂(H₂O)₂] + H₂O.", "ωB97M-V": 7.1, "PBE0-D3(BJ)": 10.6, "r²SCAN-D4": 9.0, "LC-ωPBE-D3(BJ)": 10.4, "CCSD(T)": 10.1}, {"member": "Te", "note": "[TeCl(OH)₃(H₂O)₂] + Cl⁻ + H⁺ ⇌ [TeCl₂(OH)₂(H₂O)] + 2 H₂O.", "ωB97M-V": 4.8, "PBE0-D3(BJ)": 9.4, "r²SCAN-D4": 8.0, "LC-ωPBE-D3(BJ)": 8.2, "CCSD(T)": 8.7}, {"member": "Hf", "note": "[HfCl(OH)₃(H₂O)₂] + Cl⁻ + H⁺ ⇌ [HfCl₂(OH)₂(H₂O)₂] + H₂O.", "ωB97M-V": 6.1, "PBE0-D3(BJ)": 9.5, "r²SCAN-D4": 8.1, "LC-ωPBE-D3(BJ)": 9.6, "CCSD(T)": 9.1}, {"member": "Pt", "note": "[PtCl(OH)₃(H₂O)₂] + Cl⁻ + H⁺ ⇌ [PtCl₂(OH)₂(H₂O)₂] + H₂O.", "ωB97M-V": 11.0, "PBE0-D3(BJ)": 14.5, "r²SCAN-D4": 12.9, "LC-ωPBE-D3(BJ)": 14.1, "CCSD(T)": 14.7}]}, {"quantity": "the product's shortest bond from the centre to that ligand, in Å", "methods_and_checks": ["B3LYP-D4 in C-PCM water, with no outer waters. Each species' form was chosen by ωB97M-V, allowing for outer waters, and so needn't be its lowest without them, or in another method."], "members": [{"member": "Ti", "note": "In [TiOCl₂(H₂O)₃].", "B3LYP-D4": 2.342}, {"member": "Ge", "note": "In [GeCl₂(OH)₂(H₂O)].", "B3LYP-D4": 2.181}, {"member": "Zr", "note": "In [ZrCl₂(OH)₂(H₂O)₂].", "B3LYP-D4": 2.476}, {"member": "Mo", "note": "In [MoOCl₂(H₂O)₃].", "B3LYP-D4": 2.454}, {"member": "Sn", "note": "In [SnCl₂(OH)₂(H₂O)₂].", "B3LYP-D4": 2.416}, {"member": "Te", "note": "In [TeCl₂(OH)₂(H₂O)].", "B3LYP-D4": 2.497}, {"member": "Hf", "note": "In [HfCl₂(OH)₂(H₂O)₂].", "B3LYP-D4": 2.498}, {"member": "Pt", "note": "In [PtCl₂(OH)₂(H₂O)₂].", "B3LYP-D4": 2.351}]}]}